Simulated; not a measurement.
{"formula": "ThSiH", "space_group": "Cmcm", "property": "optical response and colour of a metal", "method": {"name": "r²SCAN", "program": "dft", "known_error": "In our tests on 21 metals, its reflectance near 633 nm missed the measured one by 4 percentage points in the median, but by 19 to 28 in copper, TiN and AuAl₂, and in an earlier test by 38 in VN."}, "notes": ["The spectrum is that of independent particles, without local fields or spin–orbit coupling. The free electrons' damping isn't calculated, but taken as 0.1 eV. The transitions between bands are smeared by 0.1 eV, and their lifetimes, which would smooth peaks and dips, are left out.", "A reflectance is a flat surface's at normal incidence, and the colour is that of its mirror reflection in daylight. They and ε are means over polarisations. The film is free-standing and has that mean ε, and the sunlight is AM1.5G. The sphere is far smaller than the wavelength, and a value for a range is a mean over photon energy. The dip is the lowest clear local minimum from 390 to 750 nm, and its place is only rough.", "The lowest plasmon is taken as the first energy at which ε₁ rises through zero with an ε₂ under 2, or under 5 if that zero is sharp. The strongest peak of energy loss can lie far higher. Over 8 eV ε₁ often grazes zero, so the plasmon can be many eV wide, and another zero could have counted. Its energy hasn't been tested against measurement."], "values": {"unscreened_plasma_energy_of_free_electrons_eV": 5.05, "least_unscreened_plasma_energy_over_polarisations_eV": 4.16, "polarisation_of_plasmon_and_onset": "along c", "lowest_plasmon_eV": 15.61, "interband_onset_eV": null, "reflectance_percent": {"450 nm": 43, "550 nm": 46, "633 nm": 51, "650 nm": 53}, "permittivity_at_633_nm": {"ε1": -2.7, "ε2": 12}, "dip_in_reflectance": {"wavelength_nm": 440, "reflectance_percent": 42}, "interband_ε2": {"0.5 eV": 44, "0.75 eV": 31, "1 eV": 25, "1.25 eV": 27, "1.5 eV": 22, "2 eV": 11, "3 eV": 13, "5 eV": 6.9}, "plasmonic_quality_−ε1/ε2_at_633_nm": 0.23, "colour_CIELAB": {"L*": 74, "a*": 2, "b*": 5, "C*": 5}, "sunlight_absorbed_by_an_opaque_piece_percent": 42, "daylight_through_a_10_nm_film_percent": 36, "width_of_hyperbolic_range_eV": 0.0, "absorption_of_a_small_sphere_in_water_um2_per_um3": {"400 to 700 nm": 17, "700 to 1350 nm": 5.7}, "mean_interband_ε2_from_800_to_2500_nm": 29}, "structure": {"cell": {"a": 4.145, "b": 11.806, "c": 4.101}, "sites": [["Th", "4c", 0, 0.1412, 0.25], ["Si", "4c", 0, 0.4445, 0.25], ["H", "4c", 0, 0.75, 0.25]], "relaxed_in": "r²SCAN", "starting_structure": "a calculated one from the Alexandria database"}, "ground_state": {"method": "r²SCAN", "program": "dft", "energy_above_hull_meV_per_atom": 0, "magnetic_order": "none"}, "notes_on_the_results": {"notes": ["The free electrons' plasma energy is 5.05 eV (4.2 along a, 4.2 along b and 6.4 along c). The plasmon is given for light polarised along c, where the crystal conducts best. That polarisation's ε₁ first rises through zero at 2.73 eV, but with an ε₂ of 9.8 that is too damped to count as a plasmon. The lowest zero that is sharp, or has little loss, is the plasmon at 15.61 eV.", "Up to 8 eV, the mean ε₂ of the transitions between bands has a local peak of 15 at 3.7 eV. For light polarised along c, the ε₂ of the transitions between bands is already over 1 at 0.3 eV, the lowest energy that is looked at, so no onset is given. A clear window, in which it stays under 1 just above the plasmon, is looked for only where the plasmon lies under 5 eV.", "At 633 nm, by axis, ε is 1.8 + 11i along a, 1.1 + 12i along b and −11 + 12i along c. Depending on the polarisation, it reflects 40% along a, 44% along b and 69% along c, a contrast of 28 points by the unrounded values.", "The absorption of a small sphere of it in water has no strong, clear peak between 0.5 and 5 eV, but rises to 77 μm² per μm³ by 5 eV. The sphere's plasmon needs ε₁ near −3.5 and a small ε₂.", "From 1.85 eV to 2.73 eV, ε₁ is negative for one polarisation and positive for another, and that is the widest of several such stretches. But to count as hyperbolic it has to be larger in size than ε₂ in both, and no such range is 0.05 eV wide. Within that stretch it comes nearest at 2.24 eV, where ε is 5.9 + 12i along a, 4.1 + 13i along b and −5.6 + 9.7i along c."]}, "run_times": {"this_property": ["r²SCAN single point with independent-particle optics (6 atoms, 576 k-points, 288-point k-mesh for the optics, 74 bands, k·p interpolation between the k-points): 51 s on 4 vCPUs (Intel Xeon)."]}}